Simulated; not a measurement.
{"formula": "Nd2CuO4", "space_group": "I4/mmm", "property": "relaxed structure and ground state", "method": {"name": "revPBE", "program": "our DFT code", "in_general": "The crystal is relaxed with density functional theory in our DFT code, a plane-wave PAW code, using revPBE, a GGA functional, with spin. DFT starts from a learned potential's guess (PET-MAD or PET-OMat) where that lies near the starting structure, and from the starting structure too where the guess goes far. A few collinear magnetic orders are tried wherever a moment survives, and the relaxation keeps the starting symmetry unless such an order lowers it. All this is at 0 K, for perfectly ordered crystals, without zero-point energy, spin–orbit coupling, a Hubbard U or long-range dispersion forces.", "caveats": ["Holding 4f in the core can leave false steps in formation energy against La and Lu, which keep it in the valence. We haven't measured them in revPBE. A frozen 4f shell overstates the lanthanides' contraction. In our r²SCAN tests against measured cells, insulators' volumes were typically 2% too large with Pr or Nd and 1 to 2% too small with Dy to Tm, against 0.5% too large with Y, La or Lu.", "Our PAW files hold the 4f electrons of Nd in the core, as those of a trivalent ion, so its 4f moments and levels are left out unless a method treats that shell by name."]}, "notes": ["Nd is calculated as trivalent, with its 4f electrons held in the core, so their moment and levels are left out. Its PAW file is pslibrary's, regenerated by Quantum ESPRESSO 7.5's atomic code with an added f projector that was set by agreement with VASP.", "Holding 4f in the core can leave false steps in formation energy against La and Lu, which keep it in the valence. We haven't measured them in revPBE. A frozen 4f shell overstates the lanthanides' contraction. In our r²SCAN tests against measured cells, insulators' volumes were typically 2% too large with Pr or Nd and 1 to 2% too small with Dy to Tm, against 0.5% too large with Y, La or Lu."], "values": {"volume_Å3_per_atom": 14.29, "density_g_per_cm3": 6.91, "formation_energy_eV_per_atom": -2.39, "band_gap_eV": 0.0, "magnetic_order_without_4f_moments": "none"}, "structure": {"cell": {"a": 4.005, "c": 12.469}, "sites": [["Nd", "4e", 0, 0, 0.3495], ["Cu", "2a", 0, 0, 0], ["O", "4c", 0, 0.5, 0], ["O", "4d", 0, 0.5, 0.25]], "relaxed_in": "revPBE", "starting_structure": "a measured one from the Crystallography Open Database", "before_relaxation": {"space_group": "I4/mmm", "cell": {"a": 3.949, "c": 12.187}, "sites": [["Nd", "4e", 0, 0, 0.3511], ["Cu", "2a", 0, 0, 0], ["O", "4c", 0, 0.5, 0], ["O", "4d", 0, 0.5, 0.25]]}}, "measured": ["Measured at 293 K: a = 3.949 Å and c = 12.187 Å (Makarova et al., Acta Crystallographica B, 1996; COD 2101454). The relaxed volume is 5.2% larger. In the measured cell, the relaxed fractional coordinates put every atom within 0.02 Å of its measured place."], "notes_on_the_results": {"notes": ["Relaxed Nd₂CuO₄: space group I4/mmm, 7 atoms in the primitive cell, 14.29 Å³ per atom, 6.91 g/cm³", "Neighbours: Nd has 8 O (4 at 2.36 and 4 at 2.74 Å) [NdO₈ cube]. Cu has 4 O at 2.00 Å [CuO₄ square]. O1 has 2 Cu at 2.00 Å (180° apart) and 4 Nd at 2.74 Å. O2 has 4 Nd at 2.36 Å. The shortest Nd–Cu distance is 3.40 Å and Nd–Nd 3.75 Å.", "Formation energy: −2.390 eV per atom, from double hcp Nd (space group P6_3/mmc), fcc Cu (space group Fm-3m) and O₂ molecules.", "Magnetism: no moments. Nd's 4f moment is left out, since its 4f electrons are held in the core.", "This is the lowest state found from five collinear starts. On the structure relaxed from parallel spins, rougher runs with fewer k-points give the states these energies in meV per Cu, by the share of Cu–Cu pairs that are opposed: all at 4.01 Å (0.2 μB on Cu), −10.2; no moments, 0. With each relaxed and with the full k-points, none of them keeps its moments.", "Band gap (revPBE): none, so it is a metal. The density of states at the Fermi level, averaged over about 0.1 eV, is 0.11 per eV per atom."]}, "run_times": {"this_calculation": ["Our DFT code, revPBE single point, 10 runs: from 2 s (7 atoms, 200 k-points, light settings) to 22 s (14 atoms, 144 k-points, spin-polarised, light settings) on 4 vCPUs (Intel Xeon), summing to 93 s.", "Our DFT code, revPBE single point, 4 runs (14 atoms, 432 k-points, spin-polarised): 15 to 48 s each on 16 vCPUs (Intel Xeon), summing to 2.1 min.", "Our DFT code, revPBE relaxation (7 atoms, 400 k-points, 6 steps): 18 s on 4 vCPUs (Intel Xeon).", "Our DFT code, revPBE single point with band energies (7 atoms, 512 k-points, bands at 187 k-points): 8 s on 4 vCPUs (Intel Xeon).", "Together these used 42 vCPU-minutes."]}}